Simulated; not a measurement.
{"formula": "ZrO2", "space_group": "P2_1/c", "property": "a dopant's or impurity's charge states, levels and formation energy", "of": {"defect": "Ge on Zr's site"}, "series": ["Guests on Zr's site in ZrO2 (P2_1/c)", "Ge on Zr's site in different crystals"], "results": {"r²SCAN": {"method": {"name": "r²SCAN supercell at one k-point, searched from several starting structures in PBEsol, corrected for its size, and set against HSE06's band edges, with the energies of the states that are stable or nearly so from a larger supercell of 144 atoms", "program": "VASP 6.6.1 for the supercells and the alignment of the band edges, and our DFT code for the host's permittivities, gap in HSE06 and competing phases, with our own scripts for the search, the relaxations and the size correction", "known_error": "As it's run here, against 16 measured levels of s and p elements on a site (12 in Si or Ge), this method was 0.09 eV off on average, or 7% of the gap (34% at worst), where guessing mid-gap is 31% off. That passed our mark. It gave no value for 2 more. The tests of the method as it's run here weren't blind: the calculation, and our rules for which values count, were refined after results on those cases had been seen, though nothing was fitted to them. Formation energies were checked only for 8 interstitial 3d metals in Si, and were 0.43 eV (16%) from measured ones on average, and mostly too low.", "formation_energies": "They are VASP's, all lowered by 0.01 eV, which is our DFT code's difference from it on single points at a charge of 0, each with its own elements. That is because VASP's PAW files here are lighter."}, "values": {"host_band_gap_in_HSE06_eV": 5.21, "stable_charges": [2, 0, -2], "further_charges_may_be_stable": true, "transition_levels": [{"charges": "+2/0", "above_valence_band_eV": 0.82, "below_conduction_band_eV": 4.38}, {"charges": "0/-2", "above_valence_band_eV": 3.74, "below_conduction_band_eV": 1.47}], "formation_energy_with_fermi_level_at_valence_band_top_eV": {"+2": -0.19, "0": 1.45, "-1": 5.42, "-2": 8.93}, "formation_energy_with_fermi_level_in_mid_gap_eV": 1.45, "growth_for_these_energies": {"favours_the_defect": "most", "chemical_potentials_from_elements_at_0_K_eV": {"Ge": -3.41, "Zr": -9.04}, "in_equilibrium_with": ["solid Zr₃GeO₈ (structure from our own calculations)"]}}, "bader_charges": {"method": "Bader's partition of r²SCAN's density in our DFT code, on VASP's structures and spins, in units of e. They are usually much smaller than formal charges.", "by_the_cell's_charge": {"+2": {"guest": 2.53, "atom_that_it_replaces": 2.69, "nearest_neighbours": [{"element": "O", "count": 6, "mean_charge": -1.22, "in_the_perfect_crystal": -1.34}]}, "0": {"guest": 2.49, "atom_that_it_replaces": 2.69, "nearest_neighbours": [{"element": "O", "count": 6, "mean_charge": -1.32, "in_the_perfect_crystal": -1.34}]}, "−2": {"guest": 1.43, "atom_that_it_replaces": 2.69, "nearest_neighbours": [{"element": "O", "count": 3, "mean_charge": -1.32, "in_the_perfect_crystal": -1.32}]}}}, "second_code": {"method": "Our DFT code repeated the stable states in r²SCAN as single points on VASP's structures and spins, with its own PAW files and its own energies of the elements. It then searched each for a lower electronic state, with the spin free and the atoms held. The structures, the band edges, any change in a larger supercell and any hydrogen-like estimate are taken from the first calculation, so those aren't checked.", "levels_above_valence_band": {"(+2/0)": {"VASP_eV": 0.82, "dft_eV": 0.86, "difference_as_percent_of_the_gap": 0.7}, "(0/−2)": {"VASP_eV": 3.74, "dft_eV": 3.74, "difference_as_percent_of_the_gap": -0.1}}, "formation_energy_from_the_elements_in_mid_gap": {"VASP_eV": 7.1, "dft_eV": 7.09, "difference_as_percent": -0.1}, "search_by_charge": {"+2": "It found no state more than 0.05 eV lower.", "0": "It found no state more than 0.05 eV lower.", "−2": "It found no state more than 0.05 eV lower."}}, "g0w0": {"method": "Our DFT code ran G₀W₀ from r²SCAN, without spin–orbit coupling, on the host's own cell, with a k-mesh of 3×3×3, and on the defect's closed shells, with the supercell's 72 sites and one k-point. A closed shell's quasiparticle gives the level with the atoms held, and our own code corrects that for the cell's size, taking its charge as a point. VASP's energy of the relaxation that follows is added where an electron leaves, and subtracted where one arrives. A level that takes several electrons at once is the mean of its steps. These levels weren't converged in the cell's size or checked against measurements, and a d or f level can depend strongly on the functional from which G₀W₀ starts.", "host's_gap_eV": 5.5, "levels": {"(0/−2)": {"r²SCAN's_level_as_percent_of_HSE06's_gap": 72, "G₀W₀'s_level_above_its_valence_band_eV": 3.9, "as_percent_of_its_gap": 71, "steps": [{"from_charge": 0, "to_charge": -1, "G₀W₀'s_level_with_the_atoms_held_eV": 5.46, "r²SCAN's_relaxation_energy_eV": 1.17, "change_in_a_larger_supercell_eV": -0.01}, {"from_charge": -2, "to_charge": -1, "G₀W₀'s_level_with_the_atoms_held_eV": 2.6, "r²SCAN's_relaxation_energy_eV": 0.93, "change_in_a_larger_supercell_eV": -0.02}]}}}}, "HSE06": {"method": {"name": "HSE06 supercell at one k-point, with the atoms relaxed from where r²SCAN left them after a search in PBEsol, and corrected for its size, with r²SCAN's changes of energy in a larger supercell of 144 atoms", "program": "Our DFT code, after the semilocal runs in VASP 6.6.1, with our own scripts for the search, the relaxations and the size correction", "known_error": "As it's run here, against 18 measured levels of s and p elements on a site (13 in Si or Ge), this method was 0.08 eV off on average, or 9% of the gap (36% at worst), and mostly too high, where guessing mid-gap is 32% off. That passed our mark. The tests of the method as it's run here weren't blind: the calculation, and our rules for which values count, were refined after results on those cases had been seen, though nothing was fitted to them."}, "values": {"host_band_gap_eV": 5.29, "stable_charges": [2, 0, -2], "transition_levels": [{"charges": "+2/0", "above_valence_band_eV": 1.01, "below_conduction_band_eV": 4.27}, {"charges": "0/-2", "above_valence_band_eV": 3.76, "below_conduction_band_eV": 1.53}], "further_charges_may_be_stable": true}}, "DD-RSH-CAM": {"method": {"name": "DD-RSH-CAM supercell at one k-point, with the atoms relaxed from where r²SCAN left them after a search in PBEsol, and corrected for its size, with r²SCAN's changes of energy in a larger supercell of 144 atoms", "program": "Our DFT code, after the semilocal runs in VASP 6.6.1, with our own scripts for the search, the relaxations and the size correction", "known_error": "As it's run here, against 16 measured levels of s and p elements on a site (13 in Si or Ge), this method was 0.10 eV off on average, or 10% of the gap (42% at worst), and mostly too high, where guessing mid-gap is 31% off. That passed our mark. It gave no value for 2 more. The tests of the method as it's run here weren't blind: the calculation, and our rules for which values count, were refined after results on those cases had been seen, though nothing was fitted to them."}, "values": {"host_band_gap_eV": 6.33, "stable_charges": [2, 0, -2], "transition_levels": [{"charges": "+2/0", "above_valence_band_eV": 1.74, "below_conduction_band_eV": 4.59}, {"charges": "0/-2", "above_valence_band_eV": 4.49}], "further_charges_may_be_stable": true}}}, "formation_energy_from_the_elements_in_mid_gap": {"about": "The guest comes from its element at 0 K, and any atom that it replaces returns to its own, so no compound limits their chemical potentials. The Fermi level is in the middle of HSE06's gap, and each method has its own lowest charge there. The elements have r²SCAN's structures and magnetic orders in each method, but for weak moments and moves worth under 0.05 eV, and any change that r²SCAN found in a larger supercell is added in each. Unless it's noted otherwise, the r²SCAN and rev-vdW-DF2 values are VASP's, shifted by our DFT code's difference from it on single points in r²SCAN. The HSE06 value comes from the same code and supercells as its levels, with no dispersion forces. The rev-vdW-DF2 value comes from single points in VASP on r²SCAN's structures and spins, at each charge within 0.5 eV of the lowest in r²SCAN. HSE06's and rev-vdW-DF2's formation energies haven't been checked against measurements. HSE06's value rests on elemental Zr, and a hybrid is poorly suited to a metal with partly filled d bands.", "r²SCAN": {"program": "VASP, shifted towards our DFT code", "charge": 0, "energy_eV": 7.09}, "HSE06": {"program": "our DFT code", "charge": 0, "energy_eV": 7.03, "by_charge_with_fermi_level_at_valence_band_top_eV": {"+2": 5.0, "0": 7.03, "−2": 14.55}}, "rev-vdW-DF2": {"program": "VASP, shifted towards our DFT code", "charge": 0, "energy_eV": 6.75}, "agreement": {"on_the_sign": "they agree", "spread_eV": 0.34, "spread_as_percent_of_the_mean_size": 5}}, "explaining_quantities": {"about": "These are for the first supercell, and the charges that came out stable, except those whose energy is only an estimate. Each functional relaxes from the last one's structure, and stops once it's predicted to gain under 8 meV more (16 in r²SCAN, after its first step), so distances may be a few hundredths of an Å off its own minimum, or still the last one's. One k-point can split bonds that should be equal, by as much as 6% for a soft centre in a narrow gap, and so a splitting of that size doesn't show a real distortion. A guest's move off its site may be false too. Orbitals are Kohn–Sham ones at the supercell's one k-point, which misses the band edges, and count from that functional's own valence-band top with no correction for the cell's charge, so they aren't transition levels. The nearest atoms needn't all be bonded.", "host_band_edges_on_r²SCAN's_structure_with_the_mean_potentials_aligned": {"r²SCAN": {"valence_band_top_eV": 0.0, "conduction_band_bottom_eV": 4.15}, "HSE06": {"valence_band_top_eV": -0.7, "conduction_band_bottom_eV": 4.51}}, "host_static_permittivity_in_r²SCAN_principal_values": [16.5, 21.0, 22.8], "r²SCAN": {"moments_and_shares": "within VASP's atomic spheres", "nearest_atoms_of_the_replaced_atom_Å": {"O": [2.06, 2.07, 2.15, 2.16, 2.17, 2.26, 2.26]}, "by_charge": {"+2": {"nearest_atoms_Å": {"O": [1.85, 1.88, 1.9, 1.93, 1.94, 2.09, 2.74]}, "guest_off_its_site_Å": 0.44, "largest_move_of_a_host_atom_Å": 1.06, "the_cell's_moment_μB": 0, "highest_filled_orbital": {"eV": -0.09, "percent_on_the_guest": 0}, "lowest_empty_orbital": {"eV": 3.46, "percent_on_the_guest": 1}}, "0": {"nearest_atoms_Å": {"O": [1.87, 1.91, 1.94, 1.95, 1.98, 2.18, 2.85]}, "guest_off_its_site_Å": 0.22, "largest_move_of_a_host_atom_Å": 0.38, "the_cell's_moment_μB": 0, "highest_filled_orbital": {"eV": 0.0, "percent_on_the_guest": 0}, "lowest_empty_orbital": {"eV": 4.06}}, "-2": {"nearest_atoms_Å": {"O": [1.93, 1.96, 2.05, 2.54, 2.58, 2.61, 2.67]}, "guest_off_its_site_Å": 0.28, "largest_move_of_a_host_atom_Å": 0.27, "the_cell's_moment_μB": 0, "highest_filled_orbital": {"eV": 2.2, "percent_on_the_guest": 42}, "lowest_empty_orbital": {"eV": 4.36, "percent_on_the_guest": 0}}}}, "HSE06": {"moments_and_shares": "Hirshfeld's and Voronoi's, in our DFT code", "nearest_atoms_of_the_replaced_atom_Å": {"O": [2.06, 2.06, 2.15, 2.15, 2.17, 2.26, 2.27]}, "by_charge": {"+2": {"nearest_atoms_Å": {"O": [1.86, 1.89, 1.93, 1.93, 2.09, 2.73]}, "guest_off_its_site_Å": 0.46, "largest_move_of_a_host_atom_Å": 1.09, "the_cell's_moment_μB": 0, "highest_filled_orbital": {"eV": -0.1, "percent_on_the_guest": 0}, "lowest_empty_orbital": {"eV": 5.29, "percent_on_the_guest": 5}}, "0": {"nearest_atoms_Å": {"O": [1.86, 1.88, 1.92, 1.92, 1.95, 2.27, 2.89]}, "guest_off_its_site_Å": 0.21, "largest_move_of_a_host_atom_Å": 0.44, "the_cell's_moment_μB": 0, "highest_filled_orbital": {"eV": -0.03, "percent_on_the_guest": 0}, "lowest_empty_orbital": {"eV": 5.32, "percent_on_the_guest": 10}}, "-2": {"nearest_atoms_Å": {"O": [1.94, 1.97, 2.04, 2.6, 2.62, 2.63, 2.71]}, "guest_off_its_site_Å": 0.3, "largest_move_of_a_host_atom_Å": 0.29, "the_cell's_moment_μB": 0, "highest_filled_orbital": {"eV": 2.35, "percent_on_the_guest": 40}, "lowest_empty_orbital": {"eV": 5.5, "percent_on_the_guest": 0}}}}, "DD-RSH-CAM": {"moments_and_shares": "Hirshfeld's and Voronoi's, in our DFT code", "nearest_atoms_of_the_replaced_atom_Å": {"O": [2.05, 2.07, 2.14, 2.14, 2.16, 2.27, 2.29]}, "by_charge": {"+2": {"nearest_atoms_Å": {"O": [1.86, 1.89, 1.91, 1.93, 2.05, 2.73]}, "guest_off_its_site_Å": 0.46, "largest_move_of_a_host_atom_Å": 1.1, "the_cell's_moment_μB": 0, "highest_filled_orbital": {"eV": -0.1, "percent_on_the_guest": 0}, "lowest_empty_orbital": {"eV": 6.41, "percent_on_the_guest": 6}}, "0": {"nearest_atoms_Å": {"O": [1.83, 1.86, 1.88, 1.92, 1.92, 2.48, 2.85]}, "guest_off_its_site_Å": 0.2, "largest_move_of_a_host_atom_Å": 0.5, "the_cell's_moment_μB": 0, "highest_filled_orbital": {"eV": -0.06, "percent_on_the_guest": 0}, "lowest_empty_orbital": {"eV": 6.46, "percent_on_the_guest": 8}}, "-2": {"nearest_atoms_Å": {"O": [1.93, 1.96, 2.02, 2.64, 2.65, 2.69, 2.74]}, "guest_off_its_site_Å": 0.33, "largest_move_of_a_host_atom_Å": 0.31, "the_cell's_moment_μB": 0, "highest_filled_orbital": {"eV": 2.68, "percent_on_the_guest": 43}, "lowest_empty_orbital": {"eV": 6.53, "percent_on_the_guest": 0}}}}}, "structure": {"host": {"relaxed_in": "r²SCAN", "relaxed_by": "our DFT code", "cell": {"a": 5.153, "b": 5.225, "c": 5.33, "beta": 99.41}, "sites": [["Zr", "4e", 0.2239, 0.0421, 0.2903], ["O", "4e", 0.0504, 0.7427, 0.5221], ["O", "4e", 0.4311, 0.167, 0.6554]], "starting_structure": "a measured one from the Crystallography Open Database"}, "defect_in_r²SCAN": {"supercell_vectors_Å": [[6.014, -5.225, -5.27], [6.014, 5.225, -5.27], [3.43, 0.0, 10.51]], "the_16_nearest_atoms_from_the_guest_by_charge_Å": {"+2": [["O", 1.68, -0.77, -0.03], ["O", -0.99, -1.27, 0.97], ["O", 0.79, 0.97, 1.43], ["O", 0.25, 1.49, -1.2], ["O", -0.67, -0.98, -1.53], ["O", -1.53, 1.27, 0.62], ["O", -1.01, 1.54, -2.03], ["Zr", 2.54, -0.12, 1.91], ["Zr", -2.2, -2.31, -0.69], ["Zr", -2.64, -0.1, 1.93], ["O", 1.34, -1.61, 2.63], ["Zr", -0.38, 2.47, 2.28], ["O", -3.43, -0.88, 0.1], ["Zr", -0.33, -2.79, 2.35], ["Zr", -2.17, 2.95, -0.69], ["Zr", -1.75, -0.16, -3.35]], "0": [["O", 1.55, -1.04, 0.14], ["O", 0.91, 1.43, -0.87], ["O", 0.64, 0.67, 1.7], ["O", -0.76, -1.11, -1.42], ["O", -1.54, 1.06, 0.65], ["O", -1.16, -1.49, 1.08], ["O", -1.44, 1.35, -2.06], ["Zr", 2.39, -0.38, 2.06], ["Zr", -0.53, 2.22, 2.41], ["Zr", -2.31, -2.48, -0.58], ["Zr", -2.79, -0.41, 2.04], ["O", 1.18, -1.89, 2.77], ["Zr", -2.32, 2.64, -0.63], ["Zr", 0.27, 2.21, -2.82], ["O", 2.03, -1.87, -2.5], ["O", 3.45, 1.17, 0.8]], "-2": [["O", 1.61, -1.04, 0.2], ["O", 0.93, 1.54, -0.79], ["O", 0.52, 0.65, 1.87], ["O", -1.02, -1.64, -1.65], ["O", -1.49, -1.72, 1.22], ["O", -2.03, 1.22, 1.08], ["O", -1.53, 1.14, -1.87], ["Zr", 2.24, -0.46, 2.14], ["Zr", -0.73, 2.12, 2.55], ["Zr", 0.16, 2.12, -2.69], ["Zr", -2.46, 2.52, -0.48], ["O", 1.03, -2.0, 2.82], ["O", 3.32, 1.11, 0.9], ["Zr", -2.48, -2.6, -0.5], ["Zr", -2.92, -0.46, 2.12], ["O", 1.9, -2.01, -2.43]]}}}, "notes": {"on all the methods": ["Charges from +2 to −2 were calculated, in a supercell of 72 atoms whose images lie 9.6 Å apart. There, at one mean-value k-point, away from Γ, VASP relaxed 75 defect structures with PBEsol, and then, with r²SCAN, the best at each charge that the defect held. A relaxation stops, often at its first step in the second functional, once it is predicted to gain under 4 meV more in the first or 8 meV in the second (16 after its first step), and that gain is counted. One that runs out of steps may have up to 50 meV left. The size correction (after Kumagai and Oba) uses a static permittivity of 17 to 23 by axis. Of the structures in PBEsol, 24 began from random distortions, at charges of +2, 0, −1 and −2, and eleven of these came to no usable end. Where PBEsol left other forms near the best there, the lowest few were relaxed in r²SCAN too. Last, three in PBEsol began from the best structure of a nearby charge. That stage found no clearly lower state that is counted.", "An electron that might trap itself beside it wasn't sought.", "This Ge has no valence electron left to give once the defect's charge is 0, so at +2 the further holes are on the host's atoms.", "Only the nearest neighbours are listed, so longer bonds may be left out.", "Every value leaves out spin–orbit coupling, which in r²SCAN hardly changes the host's gap.", "The host was relaxed with its symmetry kept. On a coarser k-mesh that both codes took, VASP's gap with the supercell's PAW files differs from our DFT code's in HSE06 by +0.003 eV (+0.1%), and in DD-RSH-CAM by +0.014 eV (+0.2%).", "DD-RSH-CAM's share of exact exchange comes from the electronic permittivity in r²SCAN, and wasn't made self-consistent. Fitted to the screening in the random-phase approximation on r²SCAN's bands, its inverse range is 1.47 Å⁻¹.", "The search can still miss a lower structure. In 91 settled defects of a random sample, twelve further random starting structures at each charge that they held lowered the least energy at some Fermi level by over 0.1 eV in 11, in r²SCAN's first supercell. The median of those falls was 0.4 eV (17% of the gap), and the largest 1.9 eV. Counting unstable charges too, 27 of 424 states fell by over 0.1 eV. This record's values include no such further random structures.", "To scale any error here, 0.1 eV is 1.9% of this crystal's gap in HSE06. The tests and other runs of ours that the methods' notes cite mostly used earlier builds of the programs."], "on r²SCAN": ["Aligned by the mean electrostatic potential, HSE06's valence-band top lies 0.70 eV below r²SCAN's, and its conduction-band bottom 0.36 eV above r²SCAN's, whose gap is 4.15 eV with the supercell's settings. Unless it is said below, a deep level stays put while those edges move, so its depth changes by that edge's shift.", "With r²SCAN, VASP also relaxed the states that are stable or nearly so in a larger supercell, of 144 atoms whose images lie 12.5 Å apart, and corrected them likewise. That changed their energies by +0.07 eV at +2, 0.00 eV at +1 with the hole trapped, +0.02 eV at 0, +0.02 eV at −1 and 0.00 eV at −2. The results include those changes, while the structures and the relaxation that follows a capture are the first cell's. Any other charge takes the change of the nearest one that was repeated without a trapped carrier. Counting from the valence-band top, the first cell alone gave (+2/0) at 0.85 eV; (0/−2) at 3.75 eV.", "The level (+2/0) takes more than one electron at once, but there the charge +1 lies 0.02 eV higher with its hole self-trapped (and its self-interaction taken out), so near that a negative U isn't shown. The level (0/−2) takes more than one electron at once (negative U), and there the charge −1 lies 0.23 eV higher.", "At a charge of 0, it has 6 O at 1.87 to 2.18 Å, where Zr had 7 O at 2.05 to 2.27 Å (of which 1 O is now 2.85 Å away). At a charge of +2, it has 6 O at 1.85 to 2.09 Å, where Zr had 7 O at 2.05 to 2.27 Å (of which 1 O is now 2.74 Å away), and lies 0.4 Å off the site, and one O atom has moved 1.1 Å off its site, and two O have formed a bond of 1.50 Å. At a charge of −2, it has 3 O at 1.93 to 2.05 Å, where Zr had 7 O at 2.05 to 2.27 Å (of which 4 O are now 2.54 to 2.67 Å away), and lies 0.3 Å off the site.", "Of that relaxation, 0.31 eV is the correction for the cell's size, mostly for the ions' polarisation beyond it. The motion and its forces are only those within the cell. By the forces that set off that motion, the phonons' mean energy is 66 meV, and so the Huang–Rhys factor is 14. That makes the band 0.58 eV wide at half its height in the cold, and 0.63 eV at 300 K. The two states' parabolas cross 1.8 eV up, which is the classical barrier to capture without light. Any error in HSE06's gap passes into these energies. That isn't among the levels above, since the state at a charge of −1 misses being stable by 0.23 eV where it comes nearest. In that state, with one unpaired electron and 45% of the atoms' spin on one Ge, it has 4 O at 1.87 to 2.39 Å, where Zr had 7 O at 2.05 to 2.27 Å (of which 3 O are now 2.39 to 2.69 Å away), and lies 0.3 Å off the site. Stiff modes rule the phonons' mean energy, so the Huang–Rhys factor is a lower bound. The hole is taken from its band's edge, though by this method it first traps itself in this crystal, by 0.38 eV, which would lower the zero-phonon line by as much. In our tests of an earlier version of this method in GaN, emission peaks were 0.15 to 0.9 eV too low, or 4 to 26% of its gap.", "With the Fermi level at the valence-band top, the formation energy is 0.65 eV at a charge of +1. By these runs that charge is never stable.", "O₂ is taken as no richer than at 1000 K and 1 bar, and all else is at 0 K. With the Fermi level less than 0.10 eV above the valence-band top, or less than 0.74 eV below the conduction-band bottom, its energy is below zero, so it would form until it had pushed the Fermi level back.", "By this method, but for the move of the valence-band top to HSE06's, the last hole at a charge of +2 is bound hardly more deeply, if at all, than one that traps itself in the perfect crystal, which gains 0.38 eV with its self-interaction avoided. So it may belong or pass to the host, and that charge may not be stable. HSE06 often makes so wide a gap too narrow, by a few tenths of an eV or, in the widest, by over 2 eV, so levels may lie further from one edge or both than is given, and one just inside the true gap may be missed. The edges' error also passes into the formation energies of charged states, and of those with a shallow or localised carrier.", "At a charge of +2, some of the holes are in a bond between the host's own O atoms. In r²SCAN the lowest such bond that we found in the perfect crystal, calculated likewise, has its own level (+2/0) 0.51 eV above the valence-band top. To move two of the defect's holes into one far away would cost 0.62 eV at +2.", "The chemical potentials rest on energies at 0 K in r²SCAN, by our DFT code, of the elements, the host and any competing phases, each relaxed within its symmetry and searched for lower magnetic states in small cells. Those phases were picked from lists of known and predicted crystals by earlier calculations and learned potentials' estimates, so one may have been missed. Unmeasured cells that seem to be only the host with a little of the guest weren't counted.", "The formation energy depends only on the difference between the two chemical potentials, and other pairs may give the same.", "Between the charges +2 and 0 this Ge's Bader charge changes by only 0.04 e, so the carriers that make that difference probably lie mostly on the host's atoms."], "on HSE06": ["Our DFT code then relaxed the perfect cell and five of the defect's structures in HSE06, on the same lattice. The perfect cell's atoms moved by up to 0.01 Å, which gained 0.04 eV, and the defect's structures were given the same moves beforehand. The valence-band top and the gap of 5.29 eV are HSE06's by our DFT code for the crystal's own cell, whose atoms were relaxed likewise, but on a k-mesh and with its symmetry kept. That widened the gap by 0.08 eV.", "At each structure's end our DFT code searched for a lower electronic state, with the net spin free. The atoms were held in that search, so it can miss a state that is lower only once they have moved. For the states that count it found none more than 0.03 eV lower.", "With r²SCAN, VASP also relaxed the states that are stable or nearly so in a larger supercell, of 144 atoms whose images lie 12.5 Å apart, and corrected them likewise. That changed their energies by +0.07 eV at +2, 0.00 eV at +1, +0.02 eV at 0, +0.02 eV at −1 and 0.00 eV at −2. HSE06 wasn't run in that cell, and its energies at those charges are given the same changes. Any other charge takes the change of the nearest one that was repeated without a trapped carrier. Where its own hole is spread and not trapped, that state takes the change of the one without it.", "As the Fermi level rises through the gap, the defect's charge goes from +2 to 0, then −2. (+2/0) lies 1.01 eV above the valence-band top and 4.27 eV below the conduction-band bottom. It takes more than one electron at once (negative U), and there the charge +1 lies 0.39 eV higher. (0/−2) lies 3.76 eV above the valence-band top and 1.53 eV below the conduction-band bottom. It takes more than one electron at once (negative U), and there the charge −1 lies 0.26 eV higher.", "Counting from the valence-band top, the study from r²SCAN's energies, in HSE06's gap of 5.21 eV on r²SCAN's structure, has (+2/0) at 0.82 eV; (0/−2) at 3.74 eV.", "At a charge of 0, it has 6 O at 1.86 to 2.27 Å, where Zr had 7 O at 2.05 to 2.27 Å (of which 1 O is now 2.89 Å away). At a charge of −2, it has 3 O at 1.94 to 2.04 Å, where Zr had 7 O at 2.05 to 2.27 Å (of which 4 O are now 2.60 to 2.71 Å away), and lies 0.3 Å off the site.", "The defect's own relaxation in HSE06 gained 0.05 eV at +2, 0.02 eV at +1, 0.04 eV at 0, 0.08 eV at −1 and 0.04 eV at −2.", "The following capture's numbers are only for information, and aren't settled, since one of its two states isn't counted as stable. At a charge of −2 the defect can capture a hole from the valence-band top, which frees 3.50 eV. The atoms then move, by 1.9 amu^½ Å in mass-weighted distance, and give 1.17 eV to phonons, so the emission peaks at 2.33 eV. Of that relaxation, 0.31 eV is the correction for the cell's size, mostly for the ions' polarisation beyond it. The motion and its forces are only those within the cell. By the forces that set off that motion, the phonons' mean energy is 66 meV, and so the Huang–Rhys factor is 18. That makes the band 0.65 eV wide at half its height in the cold, and 0.71 eV at 300 K. The two states' parabolas cross 1.2 eV up, which is the classical barrier to capture without light. Any error in HSE06's gap passes into these energies. This capture is at the level (−1/−2), 3.50 eV above the valence-band top and 1.79 eV below the conduction-band bottom. That isn't among the levels above, since the state at a charge of −1 misses being stable by 0.26 eV where it comes nearest. In that state, with one unpaired electron and 46% of the atoms' spin on one Ge, it has 3 O at 1.83 to 1.87 Å, where Zr had 7 O at 2.05 to 2.27 Å (of which 4 O are now 2.47 to 2.78 Å away), and lies 0.4 Å off the site.", "In the study in r²SCAN, but for the move of the valence-band top to HSE06's, the last hole at a charge of +2 is bound hardly more deeply, if at all, than one that traps itself in the perfect crystal, which gains 0.38 eV with its self-interaction avoided. So it may belong or pass to the host, and that charge may not be stable. HSE06 often makes so wide a gap too narrow, by a few tenths of an eV or, in the widest, by over 2 eV, so levels may lie further from one edge or both than is given, and one just inside the true gap may be missed.", "The search didn't go past a charge of +2, at which two O are bonded to each other. Such a state can often take a further hole, so a higher charge may be stable.", "At a charge of +2, some of the holes are in a bond between the host's own O atoms. In HSE06 the lowest such bond that we found in the perfect crystal, calculated likewise, has its own level (+2/0) 0.67 eV above the valence-band top. To move two of the defect's holes into one far away would cost 0.69 eV at +2."], "on DD-RSH-CAM": ["Our DFT code then relaxed the perfect cell and five of the defect's structures in DD-RSH-CAM, on the same lattice. The perfect cell's atoms moved by up to 0.06 Å, which gained 0.17 eV, and the defect's structures were given the same moves beforehand. The valence-band top and the gap of 6.33 eV are DD-RSH-CAM's by our DFT code for the crystal's own cell, whose atoms were relaxed likewise, but on a k-mesh and with its symmetry kept. That widened the gap by 0.17 eV. DD-RSH-CAM's share of exact exchange falls from 100% at short range to 21% at long range, which is the inverse of the crystal's electronic permittivity, and is half way between at 0.3 Å. Where a band edge is made of d levels whose shell isn't full, DD-RSH-CAM's gap can be far too wide: by 1 to 3 eV in the monoxides from MnO to NiO (Liu et al., 2020, J. Phys.: Condens. Matter 32, 015502). In our tests it is 0.7 eV too wide in TiO₂, whose shell is empty, and in LiCoO₂, whose cobalt has no moment, it is 6.5 eV where HSE06 gives 4.2.", "At each structure's end our DFT code searched for a lower electronic state, with the net spin free. The atoms were held in that search, so it can miss a state that is lower only once they have moved. For the states that count it found none more than 0.03 eV lower.", "With r²SCAN, VASP also relaxed the states that are stable or nearly so in a larger supercell, of 144 atoms whose images lie 12.5 Å apart, and corrected them likewise. That changed their energies by +0.07 eV at +2, 0.00 eV at +1, +0.02 eV at 0, +0.02 eV at −1 and 0.00 eV at −2. DD-RSH-CAM wasn't run in that cell, and its energies at those charges are given the same changes. Any other charge takes the change of the nearest one that was repeated without a trapped carrier. Where its own hole is spread and not trapped, that state takes the change of the one without it.", "As the Fermi level rises through the gap, the defect's charge goes from +2 to 0, then −2. (+2/0) lies 1.74 eV above the valence-band top and 4.59 eV below the conduction-band bottom. It takes more than one electron at once (negative U), and there the charge −1 lies 0.27 eV higher.", "Counting from the valence-band top, the study from r²SCAN's energies, in HSE06's gap of 5.2 eV, has (+2/0) at 0.82 eV; (0/−2) at 3.74 eV. That puts (+2/0) 4.39 eV and (0/−2) 1.47 eV below HSE06's conduction-band bottom.", "At a charge of 0, it has 6 O at 1.83 to 2.48 Å, where Zr had 7 O at 2.05 to 2.30 Å (of which 1 O is now 2.85 Å away). At a charge of −2, it has 3 O at 1.93 to 2.02 Å, where Zr had 7 O at 2.05 to 2.30 Å (of which 4 O are now 2.64 to 2.74 Å away), and lies 0.3 Å off the site.", "The defect's own relaxation in DD-RSH-CAM gained 0.10 eV at +2, 0.07 eV at +1, 0.11 eV at 0, 0.16 eV at −1 and 0.08 eV at −2.", "The following capture's numbers are only for information, and aren't settled, since one of its two states isn't counted as stable. At a charge of −2 the defect can capture a hole from the valence-band top, which frees 4.22 eV. The atoms then move, by 1.9 amu^½ Å in mass-weighted distance, and give 1.26 eV to phonons, so the emission peaks at 2.96 eV. Of that relaxation, 0.32 eV is the correction for the cell's size, mostly for the ions' polarisation beyond it. The motion and its forces are only those within the cell. By the forces that set off that motion, the phonons' mean energy is 68 meV, and so the Huang–Rhys factor is 19. That makes the band 0.69 eV wide at half its height in the cold, and 0.74 eV at 300 K. The two states' parabolas cross 1.7 eV up, which is the classical barrier to capture without light. Any error in DD-RSH-CAM's gap passes into these energies. This capture is at the level (−1/−2), 4.22 eV above the valence-band top and 2.11 eV below the conduction-band bottom. That isn't among the levels above, since the state at a charge of −1 misses being stable by 0.27 eV where it comes nearest.", "In the study in r²SCAN, but for the move of the valence-band top to HSE06's, the last hole at a charge of +2 is bound hardly more deeply, if at all, than one that traps itself in the perfect crystal, which gains 0.38 eV with its self-interaction avoided. So it may belong or pass to the host, and that charge may not be stable.", "The search didn't go past a charge of +2, at which two O are bonded to each other. Such a state can often take a further hole, so a higher charge may be stable.", "At a charge of +2, some of the holes are in a bond between the host's own O atoms. In DD-RSH-CAM the lowest such bond that we found in the perfect crystal, calculated likewise, has its own level (+2/0) 1.36 eV above the valence-band top. To move two of the defect's holes into one far away would cost 0.76 eV at +2."]}, "run_times": ["HSE06 single point, with a search for lower states, in our DFT code (72 atoms): 295 s on 8 vCPUs (AMD EPYC).", "HSE06 relaxation, with a search for lower states, in our DFT code (72 atoms): 188 s on 8 vCPUs (AMD EPYC).", "HSE06 band edges of the host in our DFT code (12 atoms): 12 s on 16 vCPUs (AMD EPYC).", "HSE06 relaxation of the host's own cell in our DFT code (12 atoms): 41 s on 8 vCPUs (AMD EPYC).", "HSE06 band edges of the host in our DFT code (12 atoms): 31 s on 8 vCPUs (Intel Xeon).", "HSE06 relaxation, with a search for lower states, in our DFT code, 5 runs (72 atoms): 16 to 24 s each on one H200.", "DD-RSH-CAM single point, with a search for lower states, in our DFT code (72 atoms): 439 s on 8 vCPUs (AMD EPYC).", "DD-RSH-CAM relaxation, with a search for lower states, in our DFT code (72 atoms): 479 s on 8 vCPUs (AMD EPYC).", "DD-RSH-CAM band edges of the host in our DFT code (12 atoms): 20 s on 16 vCPUs (AMD EPYC).", "DD-RSH-CAM relaxation of the host's own cell in our DFT code (12 atoms): 230 s on 8 vCPUs (Intel Xeon).", "DD-RSH-CAM band edges of the host in our DFT code (12 atoms): 51 s on 8 vCPUs (AMD EPYC).", "DD-RSH-CAM relaxation, with a search for lower states, in our DFT code, 5 runs (72 atoms): 28 to 41 s each on one H200.", "HSE06 single point, with a search for lower states, in our DFT code (72 atoms): 14 s on one H200.", "DD-RSH-CAM single point, with a search for lower states, in our DFT code (72 atoms): 21 s on one H200.", "HSE06 single point of a reference in our DFT code, 2 runs (2 atoms): 20 to 41 s each on 8 vCPUs (AMD EPYC).", "r²SCAN single point, with a search for lower states, in our DFT code, 4 runs (72 atoms): 34 to 36 s each on 8 vCPUs (AMD EPYC).", "r²SCAN single point of a reference in our DFT code, 2 runs (2 atoms): 4 to 8 s each on 8 vCPUs (AMD EPYC).", "G₀W₀ of the host in our DFT code (12 atoms): 22 s on 16 vCPUs (AMD EPYC).", "G₀W₀ of a doped supercell in our DFT code, 2 runs (72 atoms): 50 to 52 s each on 16 vCPUs (AMD EPYC)."]}